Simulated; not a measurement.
{"formula": "Bi2Te3", "space_group": "C2/m", "property": "electric field gradients and quadrupole couplings", "method": {"name": "r²SCAN+rVV10", "program": "dft", "known_error": "In our tests on 74 crystals, 83 quadrupole couplings of various elements lay typically 10% from the measured ones, and within 25% four times in five, though small ones can be far off."}, "notes": ["The gradients are for atoms at rest. Vzz is the tensor's principal value of largest size. A coupling is the size of eQVzz/h, for the isotope's tabulated quadrupole moment Q (Stone, IAEA, INDC(NDS)-0833, 2021, and for Bi arXiv:2503.19488). A site's number counts its element's sites in the structure's order. The gradients are calculated with harder PAW data than usual, which can change the gradients at elements other than Bi by about a tenth.", "Spin–orbit coupling is left out, which can move the gradients at and beside Bi and Te. In our tests it moved some heavy elements' by next to nothing, and Bi's in Bi₂Se₃ by over half.", "The remaining notes are on the crystal's structure and ground state.", "Without spin–orbit coupling, the gap in r²SCAN+rVV10 of a compound of Pb, Bi or Po can be far wider than the real one, as it is in PbTe and Bi₂Te₃.", "With spin–orbit coupling a gap in r²SCAN+rVV10 is usually too narrow, so it needn't be nearer the real one than the gap without."], "values": {"sites": {"Bi1": {"Vzz_1e21_V_per_m2": -10.3, "asymmetry": 0.59, "Vzz_axis": "at 43° to its shortest bond (to Te)", "isotope": "209Bi", "quadrupole_coupling_size_MHz": 105, "highest_NQR_line_MHz": 17.0}, "Bi2": {"Vzz_1e21_V_per_m2": -22.7, "asymmetry": 0.13, "Vzz_axis": "at 13° to its shortest bond (to Te)", "isotope": "209Bi", "quadrupole_coupling_size_MHz": 231, "highest_NQR_line_MHz": 38.5}, "Te1": {"Vzz_1e21_V_per_m2": 17.5, "asymmetry": 0.1}, "Te2": {"Vzz_1e21_V_per_m2": 24.6, "asymmetry": 0.5}, "Te3": {"Vzz_1e21_V_per_m2": -35.2, "asymmetry": 0.25}}}, "structure": {"cell": {"a": 15.744, "b": 4.322, "c": 10.213, "beta": 94.43}, "sites": [["Bi", "4i", 0.0222, 0, 0.2892], ["Bi", "4i", 0.232, 0, 0.6937], ["Te", "4i", 0.1734, 0, 0.1362], ["Te", "4i", 0.3641, 0, 0.5046], ["Te", "4i", 0.4287, 0, 0.1385]], "relaxed_in": "r²SCAN+rVV10", "starting_structure": "a calculated one from the Materials Cloud three-dimensional crystals database, as copied in the data set Massive Atomic Diversity"}, "ground_state": {"method": "r²SCAN+rVV10", "program": "dft", "energy_above_hull_meV_per_atom": 66, "magnetic_order": "none"}, "notes_on_the_results": {"notes": ["By Löwdin's projections, Bi1's p orbital along the axis of Vzz holds 0.93 electrons, and the two across it 0.88 each on average; Bi2's p orbital along the axis of Vzz holds 0.92 electrons, and the two across it 0.85 each on average. These counts move charge from anions to cations, so they compare only between sites with like neighbours, and to about 0.03 electron. So small an imbalance says little about the gradient.", "The remaining notes are on the crystal's structure and ground state.", "The crystal lies 66 meV per atom above another structure of this formula, a measured one (COD 9012064) in space group R-3m."]}, "run_times": {"this_property": ["r²SCAN+rVV10 single point with electric field gradients (10 atoms, 120 k-points, 800 eV cutoff): 15 s on 16 vCPUs (AMD EPYC).", "r²SCAN+rVV10 single point (10 atoms, 120 k-points): 10 s on 16 vCPUs (AMD EPYC).", "Together these used 6.7 vCPU-minutes."]}}